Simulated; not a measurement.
{"formula": "NaF", "space_group": "Fm-3m", "property": "the optical frequencies, with the atoms that move in each", "method": {"name": "lattice dynamics at Γ, starting from the crystal as relaxed in PBE0", "program": "our DFT code", "run_in": "PBE0", "as_run": ["Our DFT code calculated the vibrations at Γ by perturbation theory in PBE0, for the relaxed crystal."], "in_general": "The harmonic frequencies at the zone centre of the primitive cell are calculated in the ground state's own method and magnetic order, for a metal or an insulator. They leave out the longitudinal shift, anharmonicity and the rest of the zone, so they can't show that a crystal is stable. Against 15 or more crystals' measurements, r²SCAN's and HSE06's highest frequency was typically 2 or 3% off, more if soft. Our DFT code gives the force constants, or VASP the forces on displaced atoms, from which our own scripts take them. The scripts impose the crystal's symmetry and the acoustic sum rule, and find the modes."}, "notes": ["Our DFT code calculated the vibrations at Γ by perturbation theory in PBE0, for the relaxed crystal."], "structure": {"cell": {"a": 4.636}, "sites": [["Na", "4a", 0, 0, 0], ["F", "4b", 0.5, 0.5, 0.5]], "relaxed_in": "PBE0", "starting_structure": "a measured one from the Crystallography Open Database"}, "values": {"lowest_optical_vibration_at_Γ_in_cm⁻¹": 239, "highest_vibration_at_Γ_without_the_longitudinal_shift_in_cm⁻¹": 239}, "notes_on_the_results": {"notes": ["Optical vibrations at Γ in cm⁻¹: 239 (×3). Its kinetic energy is 55% F and 45% Na. In a polar crystal these are the transverse frequencies.", "Each element's frequency in cm⁻¹, if one of its atoms moved in every primitive cell, all in step, with the other atoms held, as a root mean square over sites and directions: Na 160 and F 177. That leaves out the forces between an atom and its own copies, the nearest 3.3 Å away, so an atom that moved alone could be far faster. The root mean square of all the frequencies at Γ, with the three acoustic ones as zero, is 169 cm⁻¹."]}, "run_times": {"this_calculation": ["Our DFT code, PBE0 DFPT Γ-point phonons with their ground state (2 atoms, 7×7×7 k-mesh): 10 s on 16 vCPUs (Intel Xeon)."]}}